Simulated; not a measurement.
{"formula": "Fe2CuGa", "space_group": "I4/mmm", "property": "magnetocrystalline anisotropy and orbital moments", "method": {"name": "r²SCAN with spin–orbit coupling, in the projected form, by second variation, summed by tetrahedra", "program": "dft", "known_error": "On 20 ferromagnetic metals in our tests, given their measured structures and orders, it had the measured easy direction for 16 and the anisotropy constant within a factor of two for 10, but another order can reverse its sign. r²SCAN has no unique form for spins that can tilt. On 60 random magnets with small cells, in the DFT code but with smearing, older PAW data and coarser k-meshes, the spin–orbit part in its multicollinear form, which we trust less, differed from the projected form's by a median of 21%, and had the other sign for 6. In the projected form, second variation came within 10% of self-consistent runs for 56 of the 58 of those that had both."}, "notes": ["The anisotropy field is 2K/M, the magnetic hardness is √(K/μ₀M²), and the bound on the energy product is for a coercivity as large as that field.", "The anisotropy is for 0 K, and includes the dipolar energy. We haven't tested the orbital moments against measurements.", "The remaining notes are on the crystal's structure and ground state.", "r²SCAN puts the magnetic metals Cr, Fe and Co too low in energy beside many of their compounds, so one that has been made can seem unstable, most of all where that element is among its competing phases.", "r²SCAN can give a metal moments that are too large, or that the real one lacks, and can choose the wrong order."], "structure": {"cell": {"a": 3.551, "c": 7.732}, "sites": [["Fe", "4d", 0, 0.5, 0.25], ["Cu", "2a", 0, 0, 0], ["Ga", "2b", 0, 0, 0.5]], "relaxed_in": "r²SCAN", "starting_structure": "a calculated one from the Alexandria database"}, "values": {"anisotropy_constant_MJ_per_m3": 0.46, "anisotropy_energy_meV_per_magnetic_atom": 0.069, "easy_axis": "c", "direction_is_clear_of_the_k_point_error": true, "anisotropy_field_T": 0.94, "magnetic_hardness_parameter": 0.62, "bound_on_the_energy_product_kJ_per_m3": 295, "spin_magnetisation_T": 1.22, "orbital_moments_μB": {"spins along c": {"Fe": 0.046, "Cu": 0.004, "Ga": 0.0}, "spins along a": {"Fe": 0.054, "Cu": 0.006, "Ga": -0.002}}}, "measured": ["Measured on Fe2CuGa (F-43m): saturation moment per atom 0.9 μB (polycrystal, 5 K, SQUID magnetometry at 5 T).", "Measured on Fe2CuGa (F-43m): saturation moment per atom 0.85 μB (polycrystal, 5 K, SQUID magnetometry at 5 T)."], "ground_state": {"method": "r²SCAN", "program": "dft", "energy_above_hull_meV_per_atom": 50, "magnetic_order": "ferromagnetic"}, "notes_on_the_results": {"notes": ["Spin–orbit coupling is added to the collinear state by second variation. In r²SCAN the spin moments within atomic spheres are Fe 2.71, Ga −0.10 μB.", "The easy axis is c. Spins at right angles to it, along a, cost 0.069 meV per magnetic atom more, so K = 0.46 MJ/m³, to within about 0.02 from the k-points and how they are summed.", "In meV per magnetic atom, the energy along a less that along c is made of +0.134 from spin–orbit coupling in second variation with smearing, +0.000 from removing the smearing and −0.065 from the dipolar fields between the atoms (without a sample's shape). Half the change in each element's spin–orbit energy is Fe +0.107, Cu +0.015, Ga +0.009. That splits what two elements cause together equally between them, and would add up to the first part if second order were exact.", "Orbital moments are means over a site's atoms, projected on orthogonalised (Löwdin) atomic orbitals, in second variation, and positive where parallel to the atom's spin.", "The dipolar part is summed over the spin density of the run without spin–orbit coupling. It leaves out each atom's field on itself, taking an atom to be all the points that lie nearest to it. With touching spheres as the atoms, it would be −0.064 meV per magnetic atom, in place of −0.065.", "In its projected form, r²SCAN sees the spin density only along the direction that is being tested, so a tilt of the spins away from that direction has no exchange field.", "The finest k-mesh has 6,912 points. The directions' energies are summed on it by tetrahedra, which have no smearing but converge more slowly with the k-mesh. The density, the spin and orbital moments and the elements' shares have a Gaussian smearing of 0.1 eV. The PAW data and the cutoff, of 561 eV, are the defaults of the DFT code."]}, "run_times": {"this_property": ["r²SCAN single point (4 atoms, 864 k-points, spin-polarised): 19 s on 4 vCPUs (Intel Xeon).", "NumPy and SciPy, dipolar sum over the spin density: 2 s on 4 vCPUs (Intel Xeon).", "r²SCAN single point with force-theorem magnetic anisotropy, continued from the converged state (4 atoms, 864 k-points, 6,912-point k-mesh for the non-self-consistent bands, spin-polarised): 2.1 min on 4 vCPUs (Intel Xeon).", "Together these used 9.9 vCPU-minutes."]}}